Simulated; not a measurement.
{"formula": "MnPt", "space_group": "P4/mmm", "property": "Bader charges", "method": {"name": "r²SCAN, with Bader's analysis of the density", "program": "our DFT code", "known_error": "In our tests on over 100 crystals, our DFT code's and VASP's mean charges of an element differed by 0.01 e in the median, and by about 0.3 e at most, in perchlorates, where our DFT code's match a calculation with all the electrons."}, "notes": ["A Bader charge is not an oxidation state: in a salt it's usually smaller, and in an alloy it also counts how the atoms share the space.", "Our own script averages the atoms' charges, and gives any maximum of the density on a bond between two like atoms of a non-metal or metalloid to those atoms.", "Electrons between the atoms, as in an electride, count as an atom's unless the density has a maximum there.", "The values leave out spin–orbit coupling.", "The remaining notes are on the crystal's structure and ground state.", "r²SCAN can give a metal moments that are too large, or that the real one lacks, and can choose the wrong order.", "r²SCAN's large moments on Mn made several metals' volumes over 5% too large in our tests."], "structure": {"cell": {"a": 2.834, "c": 3.659}, "sites": [["Mn", "1a", 0, 0, 0], ["Pt", "1d", 0.5, 0.5, 0.5]], "relaxed_in": "r²SCAN", "starting_structure": "a measured one from the Crystallography Open Database"}, "values": {"mean_charges_e": {"Mn": 0.96, "Pt": -0.96}, "mean_basin_volumes_Å3": {"Mn": 10.2, "Pt": 19.1}}, "ground_state": {"method": "r²SCAN", "program": "our DFT code", "energy_above_hull_meV_per_atom": 0, "magnetic_order": "antiferromagnetic"}, "run_times": {"this_property": ["Our DFT code, r²SCAN single point with Bader charges (4 atoms, 3,528 k-points, spin-polarised): 27 s on 4 vCPUs (AMD EPYC)."]}}